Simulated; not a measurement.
{"formula": "Ni3Sb(PO4)4", "space_group": "Pm", "property": "Mössbauer parameters", "of": {"nucleus": "121Sb"}, "method": {"name": "r²SCAN", "program": "dft", "known_error": "In our tests its isomer shifts missed 16 measured ones by 0.5 mm/s on average, and its quadrupole couplings missed 83 measured ones of various elements, three of them Sb's, by 10% in the median."}, "notes": ["The parameters are for atoms at rest. Velocities are for the γ ray of 37.13 keV. They are calculated without the U, on the structure and in the magnetic order that r²SCAN+U gave. The coupling is eQVzz, for the ground level's tabulated quadrupole moment Q of −543 mb (Stone, IAEA, INDC(NDS)-0833, 2021).", "The hyperfine field rests on the calculated magnetic order, leaves out its orbital and dipolar parts, and isn't given as a value. At Sb in Pd₂MnSb it was 15% too large (Phys. Rev. C 13, OSTI 7362589).", "The isomer shift is against InSb, from the density at the nucleus by a straight line that is fitted to the measured shifts of 16 sites. In our tests that line put InSb itself at +0.47 mm/s, and not at zero. How well it ranks similar crystals hasn't been tested.", "Spin–orbit coupling is left out, which can move the gradients at and beside Sb. In our tests it moved some heavy elements' by next to nothing, and Bi's in Bi₂Se₃ by over half.", "The gradients are those of the magnetic state, whose order, uneven filling of the orbitals or slight distortion can give a site a gradient or an asymmetry that the structure's symmetry forbids.", "The remaining notes are on the crystal's structure and ground state.", "r²SCAN+U can choose the wrong magnetic order, or give one to a crystal that really has none."], "caution": "The crystal's structure or ground state is in some doubt; see the notes after the results.", "structure": {"cell": {"a": 4.767, "b": 5.727, "c": 9.745, "beta": 89.77}, "sites": [["Ni", "1a", 0, 0, 0], ["Ni", "1a", 0.3675, 0, 0.5079], ["Ni", "1b", 0.5054, 0.5, 0.9661], ["Sb", "1b", 0.8776, 0.5, 0.4506], ["P", "1a", 0.56, 0, 0.8245], ["P", "1a", 0.834, 0, 0.3103], ["P", "1b", 0.0584, 0.5, 0.1368], ["P", "1b", 0.3034, 0.5, 0.6464], ["O", "1a", 0.1396, 0, 0.3421], ["O", "1a", 0.2417, 0, 0.8429], ["O", "1a", 0.6057, 0, 0.6691], ["O", "1a", 0.7547, 0, 0.1634], ["O", "1b", 0.1372, 0.5, 0.2979], ["O", "1b", 0.2641, 0.5, 0.7954], ["O", "1b", 0.6167, 0.5, 0.6054], ["O", "1b", 0.7453, 0.5, 0.133], ["O", "2c", 0.1455, 0.2966, 0.5658], ["O", "2c", 0.2085, 0.29, 0.0701], ["O", "2c", 0.6792, 0.211, 0.3915], ["O", "2c", 0.7092, 0.21, 0.8948]], "relaxed_in": "r²SCAN+U (U = 2.4 eV on Ni)", "starting_structure": "a calculated one from the Alexandria database"}, "values": {"sites": {"Sb": {"isomer_shift_mm_per_s": 8.12, "quadrupole_coupling_mm_per_s": -4.37, "Vzz_1e21_V_per_m2": 9.97, "asymmetry": 0.66, "Vzz_axis": "at 88° to its shortest bond (to O)", "contact_hyperfine_field_T": null}}}, "ground_state": {"method": "r²SCAN+U", "program": "dft", "energy_above_hull_meV_per_atom": 101, "magnetic_order": "ferromagnetic", "kind_of_order_is_decided_in_this_method": false}, "notes_on_the_results": {"notes": ["At Sb the calculation gives a contact hyperfine field of +5.9 T, counted as positive along the crystal's net spin moment.", "By Löwdin's projections, Sb's valence shell holds 0.98 s and 1.67 p electrons, of which the p orbital along the axis of Vzz holds 0.54 electrons, and the two across it 0.56 each on average. These counts move charge from anions to cations, so they compare only between sites with like neighbours, and to about 0.03 electron. In our tests an imbalance of under 0.2 electron followed the gradient poorly. In a few test crystals an s electron was worth about −19 mm/s of shift, and a p electron +1.", "The remaining notes are on the crystal's structure and ground state.", "The magnetic order is undecided, since the lowest states are too close to rank with confidence.", "The electrons with a U may settle in several states, and this is the lowest that a search found in this cell.", "The crystal comes out as a metal with its U, which suits insulators: a U favours moments, and an order of charges or orbitals that would open a gap can be missed."]}, "run_times": {"this_property": ["r²SCAN single point (24 atoms, 36 k-points, spin-polarised): 45 s on 4 vCPUs (AMD EPYC).", "r²SCAN single point, 3 runs (24 atoms, spin-polarised): from 71 s (144 k-points) to 2.5 min (336 k-points) on 16 vCPUs (AMD EPYC), summing to 5.9 min.", "r²SCAN single point with electric field gradients, 2 runs (24 atoms, spin-polarised): 2.5 min (336 k-points) and 4.5 min (700 k-points) on 16 vCPUs (AMD EPYC).", "Together these used 3.5 vCPU-hours."]}}